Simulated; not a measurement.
{"formula": "LaRu2Si2N", "space_group": "I4/mmm", "property": "optical response and colour of a metal", "method": {"name": "r²SCAN", "program": "dft", "known_error": "In our tests on 21 metals, its reflectance near 633 nm missed the measured one by 4 percentage points in the median, but by 19 to 28 in copper, TiN and AuAl₂, and in an earlier test by 38 in VN."}, "notes": ["The spectrum is that of independent particles, without local fields or spin–orbit coupling. The free electrons' damping isn't calculated, but taken as 0.1 eV. The transitions between bands are smeared by 0.1 eV, and their lifetimes, which would smooth peaks and dips, are left out.", "A reflectance is a flat surface's at normal incidence, and the colour is that of its mirror reflection in daylight. They and ε are means over polarisations. The film is free-standing and has that mean ε, and the sunlight is AM1.5G. The sphere is far smaller than the wavelength, and a value for a range is a mean over photon energy. The dip is the lowest clear local minimum from 390 to 750 nm, and its place is only rough.", "r²SCAN misplaces the f levels of La, so the transitions from or to them are unreliable.", "The lowest plasmon is taken as the first energy at which ε₁ rises through zero with an ε₂ under 2, or under 5 if that zero is sharp. The strongest peak of energy loss can lie far higher. Over 8 eV ε₁ often grazes zero, so the plasmon can be many eV wide, and another zero could have counted. Its energy hasn't been tested against measurement."], "structure": {"cell": {"a": 4.103, "c": 11.423}, "sites": [["La", "2a", 0, 0, 0], ["Ru", "4d", 0, 0.5, 0.25], ["Si", "4e", 0, 0, 0.3481], ["N", "2b", 0, 0, 0.5]], "relaxed_in": "r²SCAN", "starting_structure": "a calculated one, made by putting other elements into a structure from the Materials Project or the Crystallography Open Database and relaxing it with the learned potential PET-OMat"}, "values": {"unscreened_plasma_energy_of_free_electrons_eV": 2.71, "polarisation_of_plasmon_and_onset": "none, as they are those of the mean ε", "lowest_plasmon_eV": 17.3, "interband_onset_eV": null, "reflectance_percent": {"450 nm": 42, "550 nm": 40, "633 nm": 40, "650 nm": 39}, "permittivity_at_633_nm": {"ε1": 6.1, "ε2": 12}, "dip_in_reflectance": {"wavelength_nm": 570, "reflectance_percent": 39}, "interband_ε2": {"0.5 eV": 26, "0.75 eV": 41, "1 eV": 22, "1.25 eV": 21, "1.5 eV": 14, "2 eV": 12, "3 eV": 8.8, "5 eV": 6.0}, "colour_CIELAB": {"L*": 70, "a*": -1, "b*": -2, "C*": 2}, "sunlight_absorbed_by_an_opaque_piece_percent": 53, "daylight_through_a_10_nm_film_percent": 32, "width_of_hyperbolic_range_eV": 0.0, "absorption_of_a_small_sphere_in_water_um2_per_um3": {"400 to 700 nm": 16, "700 to 1350 nm": 7.7}, "mean_interband_ε2_from_800_to_2500_nm": 25}, "ground_state": {"method": "r²SCAN", "program": "dft", "energy_above_hull_meV_per_atom": 5, "magnetic_order": "none"}, "notes_on_the_results": {"notes": ["The mean ε₁ first rises through zero at 0.40 eV, but with an ε₂ of 34 that is too damped to count as a plasmon. The lowest zero that is sharp, or has little loss, is the plasmon at 17.30 eV.", "Up to 8 eV, the mean ε₂ of the transitions between bands has local peaks of 42 at 0.8 eV, 15 at 2.4 eV and 7.5 at 6.1 eV. It is already over 1 at 0.3 eV, the lowest energy that is looked at, so no onset is given. A clear window, in which it stays under 1 just above the plasmon, is looked for only where the plasmon lies under 5 eV.", "At 633 nm, depending on the polarisation, it reflects 37% across c and 46% along c, a contrast of 9 points.", "The absorption of a small sphere of it in water has no strong, clear peak between 0.5 and 5 eV, but rises to 49 μm² per μm³ by 5 eV. The sphere's plasmon needs ε₁ near −3.5 and a small ε₂.", "From 0.80 eV to 1.67 eV, ε₁ is negative for one polarisation and positive for another, and that is the widest of several such stretches. But to count as hyperbolic it has to be larger in size than ε₂ in both, and no such range is 0.05 eV wide. Within that stretch it comes nearest at 1.44 eV, where ε is −5.6 + 14i across c and 11 + 17i along c."]}, "run_times": {"this_property": ["r²SCAN single point with independent-particle optics (6 atoms, 800 k-points, 400-point k-mesh for the optics, 81 bands, k·p interpolation between the k-points): 44 s on 4 vCPUs (AMD EPYC)."]}}